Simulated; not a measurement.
{"formula": "BiVO4", "space_group": "I4_1/amd", "property": "the elastic constants, and the bulk, shear and Young's moduli, in a hybrid", "method": {"name": "small strains in a hybrid, starting from the crystal as relaxed in B3LYP", "program": "dft", "run_in": "B3LYP", "as_run": ["The DFT code strained the relaxed crystal in B3LYP. Its stresses are corrected for a coarse k-mesh by runs of r²SCAN."], "by_quantity": ["bulk modulus: B3LYP, Hill's mean"], "in_general": "The crystal is strained slightly along each independent direction, in the hybrid that relaxed it and its own magnetic order. Each cell's atoms are relaxed on a coarse k-mesh, and r²SCAN's change of stress on a fine one corrects for that, except in a magnetic or correlated insulator, or where a strain nearly closes r²SCAN's gap. The moduli are Hill's means at 0 K. The DFT code relaxes the crystal and each strained cell's atoms, and gives the stresses. Our own scripts combine them and fit the constants."}, "notes": ["The DFT code strained the relaxed crystal in B3LYP. Its stresses are corrected for a coarse k-mesh by runs of r²SCAN."], "caution": "Some of these results are doubtful; see the notes after them.", "structure": {"origin_choice": 2, "cell": {"a": 7.377, "c": 6.477}, "sites": [["Bi", "4a", 0, 0.75, 0.125], ["V", "4b", 0, 0.25, 0.375], ["O", "16h", 0, 0.0705, 0.2074]], "relaxed_in": "B3LYP", "starting_structure": "a measured one from the Crystallography Open Database"}, "values": {"bulk_modulus_in_GPa": 114, "shear_modulus_in_GPa": 38, "Young's_modulus_in_GPa": 103}, "notes_on_the_results": {"notes": ["Elastic constants in GPa (atoms relaxed under strains of about 1%, x along a and y in the plane of a and b): C₁₁ = 181, C₁₂ = 44.4, C₁₃ = 86.5, C₃₃ = 276, C₄₄ = 37.9, C₆₆ = 12.4.", "A polycrystal, by Hill's mean: bulk modulus 114 GPa, shear modulus 38.1 GPa, Young's modulus 103 GPa, Poisson's ratio 0.35. The crystal is so anisotropic that the mean is only a rough guide, since Reuss's and Voigt's bounds put the shear modulus between 30.6 and 45.6 GPa.", "Held at B3LYP's lattice and not its own, and with its atoms relaxed, r²SCAN gives a bulk modulus of 107 GPa and a shear modulus of 36.7 GPa."]}, "run_times": {"this_calculation": ["r²SCAN relaxation in a fixed cell for the elastic constants (12 atoms, 5×5×5 k-mesh, 4 steps): 11 s on 4 vCPUs (AMD EPYC).", "r²SCAN relaxation in a fixed cell for the elastic constants, 4 runs (12 atoms, 5×5×5 k-mesh): from 9 s (4 steps) to 21 s (7 steps) on 16 vCPUs, summing to 67 s.", "B3LYP relaxation in a fixed cell for the elastic constants, 4 runs (12 atoms, 3×3×3 k-mesh): from 14 s (1 step) to 23 s (5 steps) on 16 vCPUs, summing to 72 s.", "r²SCAN single point for the elastic constants, 8 runs (12 atoms): from 5 s (3×3×3 k-mesh) to 10 s (5×5×5 k-mesh) on 4 vCPUs (AMD EPYC), summing to 56 s.", "Together these used 42 vCPU-minutes."]}}